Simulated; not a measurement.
{"formula": "NaGaUO5", "space_group": "C2/c", "property": "orbital make-up of the electronic states", "method": {"name": "r²SCAN, with Löwdin's projections of the states", "program": "our DFT code", "known_error": "In our tests on 61 crystals, our DFT code and VASP agreed within 0.05 eV on a centre and 1 point on a share nine times in ten, but another choice of orbitals often changes a share by 10 to 60% of itself, and typically moves a centre by 0.1 eV, or by 0.3 for an early metal's d and 0.7 for a metal's p."}, "notes": ["Our DFT code projects the states on free atoms' orbitals, made orthogonal by Löwdin's method, and our own script averages over energy, so counts and shares are approximate.", "A shell's centre is the mean energy of the middle 80% of its filled states, over all its element's atoms, and its marks are the means around their 10% and 90% points. Its count includes its share of the bonds, so a formally empty shell has one too.", "What a shell has below the lowest energy that is counted, as in the 2s bands of N, O and F, is left out, so its count can be short.", "Energies are from the valence-band top, and states are counted down to −12 eV, or −17 for Ga 4s. A shell may have gaps between its marks, so its centre is a mean and needn't be a level. Weight in a distant band can pull a mark far out, and the centre too.", "In reality the 5f states of U are much changed by spin–orbit coupling and by correlation, which are left out, so their figures are only a rough guide.", "The shares of the highest filled and the lowest empty state are means over any states that are degenerate with them. Those within 0.3 eV can differ, since a flatter band nearby can outweigh that state.", "The rest of the states lies in shells that aren't named, such as most elements' outer s, or in no orbital, as between the atoms. Most metals' empty p shells aren't projected on, so their neighbours' counts and shares take in part of that weight.", "The d shell of U is wide enough to take in part of the neighbours' states, so its weight in the filled states can be too high.", "The remaining notes are on the crystal's structure and ground state.", "Where empty 5f levels set the gap, that in r²SCAN can be far narrower than a hybrid functional's, and we haven't tested it against measurement.", "With spin–orbit coupling a gap in r²SCAN is usually too narrow, so it needn't be nearer the real one than the gap without."], "structure": {"cell": {"a": 6.982, "b": 9.335, "c": 7.881, "beta": 114.82}, "sites": [["Na", "4e", 0, 0.3348, 0.25], ["Ga", "4e", 0, 0.6872, 0.25], ["U", "4a", 0, 0, 0], ["O", "4e", 0, 0.0816, 0.25], ["O", "8f", 0.1109, 0.1972, 0.6249], ["O", "8f", 0.1931, 0.4366, 0.9148]], "relaxed_in": "r²SCAN", "starting_structure": "a calculated one from the Alexandria database"}, "values": {"filled_shells": {"Ga 4s": {"electrons_per_atom": 0.5, "centre_eV": -6.12, "lower_mark_eV": -14.5, "upper_mark_eV": -3.7}, "Ga 4p": {"electrons_per_atom": 0.7, "centre_eV": -3.13, "lower_mark_eV": -4.0, "upper_mark_eV": -1.4}, "U 6d": {"electrons_per_atom": 1.7, "centre_eV": -3.06, "lower_mark_eV": -4.4, "upper_mark_eV": -1.8}, "U 5f": {"electrons_per_atom": 2.4, "centre_eV": -1.84, "lower_mark_eV": -3.1, "upper_mark_eV": -0.6}, "O 2p": {"electrons_per_atom": 4.7, "centre_eV": -1.95, "lower_mark_eV": -4.0, "upper_mark_eV": -0.4}}, "shares_within_0.3_eV_of_the_valence_band_top_percent": {"O 2p": 87, "U 5f": 5, "the rest": 7}, "shares_within_0.3_eV_of_the_conduction_band_bottom_percent": {"U 5f": 99}, "shares_of_the_highest_filled_state_percent": {"O 2p": 82, "U 5f": 9, "the rest": 9}, "shares_of_the_lowest_empty_state_percent": {"U 5f": 99}}, "ground_state": {"method": "r²SCAN", "program": "our DFT code", "energy_above_hull_meV_per_atom": 63, "magnetic_order": "none"}, "run_times": {"this_property": ["Our DFT code, r²SCAN single point with density of states (16 atoms, 100 k-points, 968-point k-mesh for the density of states): 38 s on 16 vCPUs (Intel Xeon)."]}}